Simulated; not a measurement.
{"formula": "SrCaCo(PO4)2", "space_group": "P-1", "property": "magnetic ground state among collinear orders", "method": {"name": "r²SCAN+U (U = 2.3 eV on Co)", "program": "dft", "known_error": "On oxides and halides with a U in our tests, it told rightly whether a magnet has a net moment or is an antiferromagnet in 158 of 184, missed measured ordered moments by 0.3 μB on average, and gave an order to 10 of 11 that really have none."}, "notes": ["The moments are spins alone, and a site's is that within a sphere whose radius is about 0.4 of its atom's shortest bond.", "A label such as O3 counts that element's sites, in the structure's order.", "In our tests on oxides, the gap in r²SCAN with a U missed measured ones by 0.5 eV on average, and was about as often too wide as too narrow."], "caution": "Some of these results are doubtful; see the notes after them.", "values": {"magnetic_order": "antiferromagnetic", "kind_of_order_is_decided_in_this_method": true, "net_moment_μB_per_formula_unit": 0.0, "site_moments_μB": {"Co": [2.58, -2.58], "O3": [0.04, -0.04]}, "list_of_orders": [{"order": "the ground state's order (spins opposed in none of the Co–Co pairs at 3.18 Å, all at 4.47 Å, all at 4.83 Å and none at 7.86 Å)", "energy_meV_per_magnetic_atom": -1.7}, {"order": "spins opposed in none of the Co–Co pairs at 3.18 Å, all at 4.47 Å, all at 4.83 Å and all at 7.86 Å", "energy_meV_per_magnetic_atom": -1.7}, {"order": "spins opposed in none of the Co–Co pairs at 3.18 Å, none at 4.47 Å, all at 4.83 Å and all at 7.86 Å", "energy_meV_per_magnetic_atom": -1.3}, {"order": "spins opposed in none of the Co–Co pairs at 3.18 Å, none at 4.47 Å, all at 4.83 Å and none at 7.86 Å", "energy_meV_per_magnetic_atom": -1.3}, {"order": "spins opposed in all of the Co–Co pairs at 3.18 Å, all at 4.47 Å, none at 4.83 Å and none at 7.86 Å", "energy_meV_per_magnetic_atom": -1.0}, {"order": "parallel spins", "energy_meV_per_magnetic_atom": 0}]}, "structure": {"cell": {"a": 5.608, "b": 6.9, "c": 9.411, "alpha": 109.17, "beta": 101.06, "gamma": 99.06}, "sites": [["Sr", "2i", 0.2396, 0.1915, 0.4391], ["Ca", "2i", 0.5069, 0.416, 0.1604], ["Co", "2i", 0.1357, 0.8478, 0.063], ["P", "2i", 0.109, 0.5814, 0.2785], ["P", "2i", 0.3355, 0.0374, 0.7993], ["O", "2i", 0.0686, 0.4124, 0.1134], ["O", "2i", 0.118, 0.4545, 0.6579], ["O", "2i", 0.1222, 0.968, 0.8699], ["O", "2i", 0.1563, 0.8, 0.2661], ["O", "2i", 0.2343, 0.9961, 0.6279], ["O", "2i", 0.3463, 0.5541, 0.3778], ["O", "2i", 0.459, 0.0882, 0.1807], ["O", "2i", 0.4685, 0.272, 0.8986]], "relaxed_in": "r²SCAN+U (U = 2.3 eV on Co)", "starting_structure": "a calculated one from the Materials Project"}, "ground_state": {"method": "r²SCAN+U", "program": "dft", "energy_above_hull_meV_per_atom": 18}, "notes_on_the_results": {"notes": ["By their coarse meshes of k-points, the list's energies can be several meV off.", "Spins are parallel out to 3.18 Å, and opposed in all of the Co–Co pairs at 4.47 Å and in all at 4.83 Å. The spins form alternating (111) layers, 3.0 Å apart.", "This is the lowest state found from 17 collinear starts. The list's distances and energies, per Co, are from rougher runs with fewer k-points, on the structure relaxed from parallel spins. With the full k-points, and relaxed only where that promised a gain, this state lies 1.7 meV per Co below parallel spins. The list leaves out further states, from −0.9 up.", "The electrons with a U may settle in several states, and this is the lowest that a search found in this cell."]}}